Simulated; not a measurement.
{"formula": "ZnTiO3", "space_group": "Cmc2_1", "property": "Bader charges", "method": {"name": "r²SCAN, with Bader's analysis of the density", "program": "our DFT code", "known_error": "In our tests on over 100 crystals, our DFT code's and VASP's mean charges of an element differed by 0.01 e in the median, and by about 0.3 e at most, in perchlorates, where our DFT code's match a calculation with all the electrons."}, "notes": ["A Bader charge is not an oxidation state: in a salt it's usually smaller, and in an alloy it also counts how the atoms share the space.", "Our own script averages the atoms' charges, and gives any maximum of the density on a bond between two like atoms of a non-metal or metalloid to those atoms.", "The remaining notes are on the crystal's structure and ground state.", "The gap in r²SCAN is typically 20 to 30% too narrow, by our tests."], "structure": {"cell": {"a": 3.02, "b": 13.706, "c": 5.093}, "sites": [["Zn", "4a", 0, 0.0455, 0], ["Ti", "4a", 0, 0.3268, 0.0194], ["O", "4a", 0, 0.0964, 0.3496], ["O", "4a", 0, 0.2448, 0.6625], ["O", "4a", 0, 0.4193, 0.2816]], "relaxed_in": "r²SCAN", "starting_structure": "a calculated one from the Alexandria database"}, "values": {"mean_charges_e": {"Zn": 1.35, "Ti": 2.35, "O": -1.24}, "mean_basin_volumes_Å3": {"Zn": 9.4, "Ti": 7.0, "O": 12.1}}, "ground_state": {"method": "r²SCAN", "program": "our DFT code", "energy_above_hull_meV_per_atom": 69, "magnetic_order": "none"}, "notes_on_the_results": {"notes": ["The remaining notes are on the crystal's structure and ground state.", "Another structure of this formula, one from the Materials Project in space group R-3, lies 61 meV per atom below the crystal."]}, "run_times": {"this_property": ["Our DFT code, r²SCAN single point with Bader charges (10 atoms, 360 k-points): 24 s on 4 vCPUs (AMD EPYC)."]}}